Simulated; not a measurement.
{"property": "capture of carriers at a defect's level", "host": "α-quartz SiO₂", "formula": "SiO2", "space_group": "P3_221", "defect": "a vacancy of Si next to an interstitial H", "symbol": "v_Si–H_i", "level": "(-2/-3)", "method": "Every value is calculated by DFT, and not measured, in our plane-wave PAW DFT code. Each is under its method's name: the screened hybrid HSE06; DD-r²SCAN, which is r²SCAN with a share of 1/ε∞ = 0.417 of unscreened exact exchange; the middle-range hybrid HISS; or plain r²SCAN, whose gap is too narrow. The cell has 144 sites, on r²SCAN's lattice, with one mean-value k-point and smooth cutoffs centred on 510 eV (HSE06 and HISS) and 540 eV (DD-r²SCAN and r²SCAN). Each charge's start came from a search of many sites, shapes and spins in r²SCAN and HSE06, on an earlier build. HSE06 relaxed those starts. To find two states that a downhill path joins, one charge's structure is then given the other charge and relaxed. Each method relaxed both states at those spins, and followed each along the line through the minima, with closed shells kept unpolarised. Lower electronic states were searched for at both minima's structures, and not at the other points. The points take a looser SCF tolerance than the default, which moved a test's energy by under 0.2 meV. Where the carrier leaves its orbital on the defect, the difference of the two curves is extended as a straight line. Levels have Kumagai and Oba's correction (Phys. Rev. B 89, 195205), and count from that method's own band edges. The ions beyond the cell are added, as a second vibration that a point charge displaces, to the relaxation energies, Huang–Rhys factors, light, barriers and cross-sections. Cross-sections follow Alkauskas, Yan and Van de Walle (Phys. Rev. B 90, 075202), on each method's anharmonic curves. All take HSE06's electron–phonon coupling with the bands within 26 meV of the edge, uncorrected for the cell's charge, and a point charge's Sommerfeld factor at HSE06's harmonic mean mass. That analysis is by our own code. There is no spin–orbit coupling, dispersion term, vibrational entropy or narrowing of the gap by vibrations.", "lab_check": {"result": "This kind missed most of the marks that were set before it was compared with measurements. Only its levels passed. The figures are HSE06's, mostly for Si, Ge and GaN, and no gate oxide or silicon nitride was checked.", "levels": "Passed in HSE06 and DD-r²SCAN, and missed in the other two. 55 of 57 were found, and missed by 0.13 eV on average (10% of the gap), and by up to 0.67. DD-r²SCAN's missed by 0.13, HISS's by 0.18 and r²SCAN's by 0.28. Differences within a host missed by 0.14 eV, which is 90% of their mean size, though those over 0.2 eV had the right sign in 93% of pairs. The only three in oxides (Ga₂O₃ and ZnO) were all about 0.4 eV too shallow (34 to 71% of their depth). HSE06's gaps of GaN and AlN are 8% too narrow, and the other hybrids' 5 to 16% too wide. Oxides' gaps may be further off.", "relaxation_energies": "Missed. 20 were too large by 0.17 eV on average (53% of the measured mean), as an offset and not a factor, and the other hybrids' were larger still. In GaN about 0.07 eV of that comes from how the measured ones are defined. Changes within a host were good to 28%, and those over 0.1 eV had the right sign in 96% of pairs. Ten phonon energies were 37% too low, largely as they leave out the ions beyond the cell.", "light": "Missed. All 16 energies were too low, by 0.45 eV on average (17%; DD-r²SCAN's missed by 12% and HISS's by 11%) and by up to 1.3 in ZnO, though changes over 0.2 eV within a host all had the right sign. Ten widths in GaN were within 11% on average, but their order was unreliable.", "cross_sections": "Missed badly. 30 of 44 got a value. The 16 that release under three times their relaxation energy were off by a median factor of 10, and by up to 10⁵. The other 14 were off by a median factor of about 6,000, and by up to 10¹⁰ or more, nearly all too low, as were all 7 at attractive centres.", "barriers": "Missed. The cross-sections' own had a value for only 11, which missed by 0.02 eV on average, or as much as their size. Of the 16 classical barriers on the curves, 8 were under 0.1 eV, and the rest were 0.12 to 2.3 eV. So a high barrier or a small cross-section here doesn't show that the real capture is slow."}, "known_error": "A random sample, of 69 levels of 25 defects, was repeated in HSE06 in a cell about twice as large, at one k-point. In gaps over 2 eV the levels moved by 0.3% of the gap on average, the relaxation energies by 1.5% of their mean and the barriers by 5% of theirs. In narrower gaps those were 1.3%, 7% and 27%, the last mostly in a few cases. Cross-sections typically moved under twofold, but at worst by over 10⁵ (in Ge). By the later, fuller set of those repeats, about one in nine distances between the minima, and one in seven Huang–Rhys factors, moved by 10% or more. Searching 26 crossings in all coordinates changed their barriers by about 20% of their mean, and lowered 5 by over 0.1 eV. In a small cell, VASP's HSE06 repeated 172 sums of the two relaxation energies to 0.3% of their mean in the wider gaps, and to 0.5% in the narrower. In one more it ended in another electronic state, and was 55% higher. A barrier that rests on an extended curve is rough. Searching 61 defects again, with three times the random moves, found a lower state at 7 of their 183 stable charges (4%).", "definitions": "Q is the mass-weighted distance along the straight line from the higher charge's minimum (x = 0) to the lower's (x = 1). A charge's relaxation energy is its energy at the other's structure above its own minimum. Its phonon energy is from the cell's curvature along Q about that minimum, and its Huang–Rhys factor counts the phonons in its relaxation. A barrier on the curves is the least classical energy at which the two states meet, with the carrier at its band's edge. Tunnelling or a crossing off the line can make a real activation energy far lower, and a repulsive centre's field adds to it. Marcus's is (released − λ)²/4λ, for the mean relaxation energy λ, where the two are within twofold. A capture is inverted if it releases more than the final charge's relaxation energy. Light's energies are vertical ones, between the level and that band's edge. They're given where they lie in the gap and both charges keep the carrier on the defect, and don't show that it glows. A width is at half height, for a Gaussian. It takes one vibration along the line for all those in the cell, and so is narrower than they would give wherever soft and stiff ones both take part. A cross-section is for direct capture by many phonons alone, into one final structure, and is the coefficient over √(3kT/m), with the density-of-states mass. It leaves out capture through excited or hydrogen-like states, other vibrations, Auger capture and light, so a real one can be far larger. The carrier is taken to be in its band, though many oxides trap holes by themselves. A host's atom between the sites, with an empty site beside it, has sometimes just swung aside by about 1 Å, with its bonds whole. A small v is a vacancy.", "notes_with_values_in_HSE06_unless_they_name_another_method": ["Some of these results are doubtful; see the notes after them."], "band_gap_eV": {"HSE06": 7.82, "DD-r²SCAN": 10.58, "HISS": 8.97, "r²SCAN": 6.61}, "level_above_valence_band_eV": {"HSE06": 5.49, "DD-r²SCAN": 7.52, "HISS": 6.33, "r²SCAN": 4.53}, "distance_between_the_minima_u½Å": {"HSE06": 12.87, "DD-r²SCAN": 13.61, "HISS": 13.32, "r²SCAN": 12.61}, "longest_move_of_an_atom_Å": {"HSE06": 1.24, "DD-r²SCAN": 1.22, "HISS": 1.21, "r²SCAN": 1.22}, "part_of_each_relaxation_energy_from_ions_beyond_the_cell_eV": 0.33, "states": [{"charge": -2, "net_spin_μB": 1, "structure_in_HSE06": "One O lies between the sites, with 2 Si at 1.60 to 1.82 Å. One H lies between the sites, with 1 O at 1.06 Å. A 2-fold site of O is empty, 1.04 Å from the O and 2.29 Å from the H. A 4-fold site of Si is empty, 1.73 Å from the O and 1.05 Å from the H. The two empty sites are 1.61 Å apart. Those two atoms are 2.71 Å apart.", "relaxation_energy_eV": {"HSE06": 1.37, "DD-r²SCAN": 1.94, "HISS": 1.79, "r²SCAN": 0.98}, "phonon_energy_meV": {"HSE06": 42, "DD-r²SCAN": 43, "HISS": 42, "r²SCAN": 42}, "Huang_Rhys_factor": {"HSE06": 27.0, "DD-r²SCAN": 40.0, "HISS": 37.0, "r²SCAN": 18.0}}, {"charge": -3, "net_spin_μB": 0, "structure_in_HSE06": "One H lies between the sites, with 1 O at 1.03 Å. A 4-fold site of Si is empty, 1.15 Å from the H.", "relaxation_energy_eV": {"HSE06": 2.59, "DD-r²SCAN": 2.73, "HISS": 2.67, "r²SCAN": 2.54}, "phonon_energy_meV": {"HSE06": 22, "DD-r²SCAN": 22, "HISS": 22, "r²SCAN": 22}, "Huang_Rhys_factor": {"HSE06": 100.0, "DD-r²SCAN": 110.0, "HISS": 110.0, "r²SCAN": 100.0}}], "electron_capture": {"reaction": "v_Si–H_i(-2) + e⁻ → v_Si–H_i(-3)", "centre": "repulsive", "energy_released_eV": {"HSE06": 2.33, "DD-r²SCAN": 3.06, "HISS": 2.64, "r²SCAN": 2.07}, "barrier_on_the_curves_eV": {"HSE06": 0.03, "DD-r²SCAN": 0.05, "HISS": 0.0, "r²SCAN": 0.09}, "Marcus's_barrier_eV": {"HSE06": 0.02, "DD-r²SCAN": 0.06, "HISS": 0.02}, "emitted_light_eV": {"DD-r²SCAN": 0.33}, "absorbed_light_that_frees_the_carrier_eV": {"HSE06": 3.7, "DD-r²SCAN": 5.0, "HISS": 4.43, "r²SCAN": 3.05}, "doubts_on_the_cross_section": "In HSE06, DD-r²SCAN and r²SCAN the curves cross close to the minimum at which the coupling was taken, where a coupling that is linear in the move vanishes, so the cross-section may be off tenfold or more, mostly by being too small. A point charge overstates the repulsion of so heavy or weakly screened a carrier.", "direct_multiphonon_cross_section_at_300_K_cm²": {"HSE06": "under 1e-24", "DD-r²SCAN": "under 1e-24", "r²SCAN": "under 1e-24"}, "in_HSE06": {"coupling_eV_per_u½Å": 0.0082, "coupling_taken_at": "v_Si–H_i(-2)", "Sommerfeld_factor_at_300_K": 1.3e-08}}, "hole_capture": {"reaction": "v_Si–H_i(-3) + h⁺ → v_Si–H_i(-2)", "centre": "attractive", "energy_released_eV": {"HSE06": 5.49, "DD-r²SCAN": 7.52, "HISS": 6.33, "r²SCAN": 4.53}, "barrier_on_the_curves_eV": {"HSE06": "not found, as the level stops moving", "DD-r²SCAN": "not found, as the level stops moving", "HISS": "not found, as the level stops moving", "r²SCAN": "not found, as the level stops moving"}, "Marcus's_barrier_eV": {"HSE06": 1.56, "DD-r²SCAN": "over 2.5", "HISS": 1.88}, "emitted_light_eV": {"HSE06": 4.12, "DD-r²SCAN": 5.58, "HISS": 4.54, "r²SCAN": 3.55}, "absorbed_light_that_frees_the_carrier_eV": {"DD-r²SCAN": 10.25}, "no_cross_section": "The curves give none."}, "agreement_between_methods": {"the_level_lies": {"in the gap's upper half": "HSE06, DD-r²SCAN, HISS and r²SCAN"}, "the_electron's_capture_is": {"not inverted": "HSE06, HISS and r²SCAN", "inverted": "DD-r²SCAN"}, "the_hole's_capture_is": {"inverted": "HSE06, DD-r²SCAN, HISS and r²SCAN"}, "range_of_λ_among_the_hybrids_as_percent_of_its_mean": 16}, "atoms_in_HSE06": {"orbital_that_takes_the_carrier": "By Löwdin's projections at x = 0.5 and one k-point, which can make like atoms differ, it has 64% on O4 (mostly p), 14% on O1 (mostly p), 8% on O3 (mostly p) and 5% on O6 (mostly p), and 1% on the half of the atoms that is furthest from the defect.", "bonds_and_near_distances_that_change_most_Å_from_-2_to_-3": ["O1–Si2 1.817 → 3.671", "O3–H1 1.423 → 2.782", "O1–H1 2.706 → 1.499", "O1–O4 2.488 → 3.256", "O3–O2 2.480 → 3.175", "O3–O4 2.776 → 3.425", "O6–Si2 1.881 → 1.661", "Si2–O4 1.639 → 1.529", "O1–Si1 1.598 → 1.541"], "shortest_distances_between_a_vacancy's_neighbours_Å": ["O–O 3.03 → 2.51 (2.62 in the perfect crystal)", "O–O 2.48 → 3.17 (2.65 in the perfect crystal)", "O–O 2.49 → 3.26 (2.65 in the perfect crystal)", "O–O 2.90 → 3.02 (2.62 in the perfect crystal)", "O–O 2.94 → 3.08 (2.62 in the perfect crystal)", "O–O 2.78 → 3.43 (2.64 in the perfect crystal)"], "columns": "atom | place at x = 0, in Å from the defect's middle | move to x = 1, in Å | moments at x = 0 and 1, in μB | Bader charges likewise", "nearest_atoms": ["O1 | -1.08 0.59 0.23 | 0.93 0.61 -0.46 | 0.03 0.00 | -1.63 -1.59", "H1 | 1.20 -0.84 0.01 | -0.28 1.16 0.33 | 0.00 0.00 | 0.69 0.72", "O2 | 1.74 -0.35 0.78 | 0.10 0.31 -0.14 | 0.01 0.00 | -1.55 -1.56", "Si1 | -1.36 1.25 -1.20 | 0.27 0.18 -0.23 | 0.00 0.00 | 3.33 3.31", "O3 | 0.55 -1.45 -1.10 | -0.52 -0.19 -0.33 | 0.02 0.00 | -1.57 -1.60", "Si2 | -1.95 -0.47 1.43 | -0.15 -0.41 0.66 | 0.03 0.00 | 3.34 3.29", "O4 | -0.80 -1.63 1.31 | 0.18 0.41 0.59 | 0.83 0.00 | -0.90 -1.60", "O5 | -0.17 1.91 -2.18 | -0.19 0.12 -0.63 | 0.00 0.00 | -1.67 -1.68", "O6 | -2.77 -1.78 2.50 | -0.22 -0.38 0.17 | 0.07 0.00 | -1.61 -1.69"]}, "curves_in_HSE06": {"columns": "x | Q in u½Å | the cell's energy in eV above its own minimum, of v_Si–H_i(-2) | of v_Si–H_i(-3). Brackets mark a point that the curve leaves out, as one charge's electrons are changing their state there or before it, and a dash one that wasn't obtained.", "points": ["-0.22 | -2.88 | 2.680 | 5.900", "-0.18 | -2.32 | 1.460 | 4.510", "-0.13 | -1.68 | 0.629 | 3.470", "-0.10 | -1.26 | 0.312 | 3.012", "0.00 | 0.00 | 0.000 | 2.255", "0.10 | 1.29 | 0.173 | 1.945", "0.20 | 2.57 | 0.518 | 1.800", "0.30 | 3.86 | 0.880 | 1.686", "0.40 | 5.15 | 1.167 | 1.537", "0.50 | 6.43 | 1.322 | 1.317", "0.60 | 7.72 | 1.333 | 1.021", "0.70 | 9.01 | 1.239 | 0.677", "0.80 | 10.29 | 1.108 | 0.344", "0.90 | 11.58 | 1.021 | 0.096", "1.00 | 12.87 | (1.039) | 0.000", "1.12 | 14.46 | (1.303) | 0.172", "1.23 | 15.81 | (1.798) | 0.615", "1.34 | 17.24 | (2.630) | 1.409", "1.46 | 18.73 | (3.845) | 2.607"]}, "host_crystal": {"primitive_cell_Å": ["4.9192 0.0000 0.0000", "-2.4596 4.2602 0.0000", "0.0000 0.0000 5.4160"], "supercell_matrix": [[-2, 1, 0], [-2, -3, 0], [2, 1, 2]], "nearest_image_Å": 13, "means_over_directions_in_r²SCAN": {"optical_permittivity": 2.4, "static_permittivity": 4.5, "mean_longitudinal_optical_phonon_meV": 124}, "masses_of_one_band_and_valley_in_HSE06": {"electron": {"density_of_states": 0.49, "harmonic_mean": 0.49}, "hole": {"density_of_states": 4.2, "harmonic_mean": 3.0}}}, "notes_on_the_results": {"notes_with_values_in_HSE06_unless_they_name_another_method": ["v_Si–H_i(-2) is never the lowest charge (a negative U), by at least 0.01 eV: -1 and -3 are equal at 4.53 eV from the valence band's edge.", "This v_Si–H_i(-3) lies 0.97 eV above the lowest that was found at that charge, and so is metastable. The level between the two charges' lowest states is at 4.52 eV from the valence band's edge.", "In HSE06, DD-r²SCAN, HISS and r²SCAN the charge correction of v_Si–H_i(-3) is large or fits poorly, so the level is less sure.", "In HSE06, DD-r²SCAN, HISS and r²SCAN the level stops moving along the line before it reaches the valence band. An excited state, which an extended curve may follow, or other motions could still take it there, so this doesn't show that holes are captured slowly.", "In HSE06, DD-r²SCAN and HISS the carrier changes its orbital on the defect between the minima. The curves keep to one orbital, so barriers beyond that change are less sure.", "In HSE06, DD-r²SCAN, HISS and r²SCAN a curve has a hump between the minima, so the straight line is a poor path, and its barriers, phonon energies and cross-sections may be far off.", "A level that involves a strongly relaxed state can depend on the cell. "]}, "run_times": ["HSE06 relaxation and search for lower electronic states in our DFT code, 4 runs (144 atoms): 19 to 55 s each on one H100.", "HSE06 in our DFT code: both charges' relaxations, the points of both curves, and the searches for lower electronic states (144 atoms): 206 s on one H100.", "HSE06 relaxation of the perfect supercell, and band edges in the primitive cell, in our DFT code (144 atoms): 15 s on one H200.", "HSE06 electron–phonon couplings with the band edges in our DFT code (144 atoms): 113 s on one H100.", "DD-r²SCAN in our DFT code: both charges' relaxations, the points of both curves, and the searches for lower electronic states (144 atoms): 321 s on one H100.", "DD-r²SCAN relaxation of the perfect supercell, and band edges in the primitive cell, in our DFT code (144 atoms): 14 s on one H200.", "HISS in our DFT code: both charges' relaxations, the points of both curves, and the searches for lower electronic states (144 atoms): 251 s on one H100.", "HISS relaxation of the perfect supercell, and band edges in the primitive cell, in our DFT code (144 atoms): 24 s on one H200.", "r²SCAN in our DFT code: both charges' relaxations, the points of both curves, and the searches for lower electronic states (144 atoms): 794 s on 32 vCPUs (AMD EPYC 9755).", "r²SCAN relaxation of the perfect supercell, and band edges in the primitive cell, in our DFT code (144 atoms): 10 s on 32 vCPUs (AMD EPYC)."]}